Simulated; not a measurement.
{"formula": "V2Pd9Al", "space_group": "P4/mmm", "property": "Bader charges", "method": {"name": "r²SCAN, with Bader's analysis of the density", "program": "our DFT code", "known_error": "In our tests on over 100 crystals, our DFT code's and VASP's mean charges of an element differed by 0.01 e in the median, and by about 0.3 e at most, in perchlorates, where our DFT code's match a calculation with all the electrons."}, "notes": ["Sites are numbered by element in the order of the structure's list, and are given only where an element's atoms differ by 0.05 e or more.", "A Bader charge is not an oxidation state: in a salt it's usually smaller, and in an alloy it also counts how the atoms share the space.", "Our own script averages the atoms' charges, and gives any maximum of the density on a bond between two like atoms of a non-metal or metalloid to those atoms.", "Electrons between the atoms, as in an electride, count as an atom's unless the density has a maximum there.", "The remaining notes are on the crystal's structure and ground state.", "r²SCAN can give a metal moments that are too large, or that the real one lacks, and can choose the wrong order."], "values": {"mean_charges_e": {"V": 1.29, "Pd": -0.47, "Al": 1.68}, "charges_of_unlike_sites_e": {"Pd1": -0.63, "Pd2": -0.41, "Pd3": -0.42, "Pd4": -0.49}, "mean_basin_volumes_Å3": {"V": 10.1, "Pd": 16.3, "Al": 7.6}}, "structure": {"cell": {"a": 3.859, "c": 11.695}, "sites": [["V", "2g", 0, 0, 0.3292], ["Pd", "1c", 0.5, 0.5, 0], ["Pd", "2e", 0, 0.5, 0.5], ["Pd", "2h", 0.5, 0.5, 0.3337], ["Pd", "4i", 0, 0.5, 0.1678], ["Al", "1a", 0, 0, 0]], "relaxed_in": "r²SCAN", "starting_structure": "a calculated one from the Alexandria database"}, "ground_state": {"method": "r²SCAN", "program": "our DFT code", "energy_above_hull_meV_per_atom": 4, "magnetic_order": "antiferromagnetic"}, "run_times": {"this_property": ["Our DFT code, r²SCAN single point with Bader charges (24 atoms, 294 k-points, spin-polarised): 72 s on 16 vCPUs (AMD EPYC)."]}}